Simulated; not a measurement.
{"formula": "Rb2Pb4O7", "space_group": "P-1", "property": "surface energy and band edges", "of": {"face": "(0 0 1)", "termination": "Pb, with Pb at 0.31 Å and O at 0.64 Å beneath it as cut"}, "method": {"name": "r²SCAN on a slab, with HSE06 for the band edges that are marked so", "program": "dft", "known_error": "In our tests on ten faces, ionisation energies were on average 0.4 eV off in HSE06 and 0.8 in r²SCAN, and up to 1.1 and 1.7 too low (MgO), and seven faces' affinities 0.3 and 0.4 eV off on average, and up to 0.9 and 1.2; the surface energy is untested."}, "notes": ["The band edges are the crystal's own, and leave out the face's states in the gap.", "The cut breaks 4.0 Pb–O (2.16 Å) bonds per nm², for the two new faces together.", "The slab is bare and stoichiometric. A learned potential (PET-OMat) chose its cut and starting positions, from which r²SCAN relaxed it, with its middle held. A reconstruction may have been missed.", "The remaining notes are on the crystal's structure and ground state.", "The gap in r²SCAN is typically 20 to 30% too narrow, by our tests."], "values": {"surface_energy_J_per_m2": 0.54, "ionisation_energy_eV": 5.57, "electron_affinity_eV": 4.21, "ionisation_energy_hse06_eV": 5.99, "electron_affinity_hse06_eV": 4.06, "gap_at_face_eV": 0.65, "filled_surface_states_above_valence_top_eV": 0.71, "tensile_surface_stress_averaged_over_directions_N_per_m": -0.2, "outer_atoms_move_out_from_slab_middle_A": {"Pb": 0.09}}, "structure": {"cell": {"a": 6.685, "b": 7.393, "c": 10.446, "alpha": 101.59, "beta": 99.19, "gamma": 90.01}, "sites": [["Rb", "2i", 0.0764, 0.3309, 0.3148], ["Rb", "2i", 0.4185, 0.6685, 0.685], ["Pb", "2i", 0.0924, 0.8512, 0.3755], ["Pb", "2i", 0.2423, 0.1079, 0.9678], ["Pb", "2i", 0.2659, 0.6622, 0.0635], ["Pb", "2i", 0.4043, 0.1494, 0.6237], ["O", "2i", 0.0463, 0.8464, 0.1668], ["O", "2i", 0.1497, 0.9376, 0.5965], ["O", "2i", 0.1542, 0.3365, 0.6197], ["O", "2i", 0.2277, 0.8115, 0.9043], ["O", "2i", 0.3412, 0.6614, 0.3666], ["O", "2i", 0.3517, 0.0626, 0.4043], ["O", "2i", 0.4621, 0.1556, 0.8328]], "relaxed_in": "r²SCAN", "starting_structure": "a calculated one from the Materials Project", "slab": {"atoms": 78, "thickness_A": 30.3, "surface_cell": {"a": 6.68, "b": 7.39, "gamma": 90.0}}}, "ground_state": {"method": "r²SCAN", "program": "dft", "energy_above_hull_meV_per_atom": 0, "magnetic_order": "none"}, "notes_on_the_results": {"notes": ["Relaxing forms new Pb–O bonds of 2.34 Å in place of severed ones.", "The values leave out spin–orbit coupling, which takes the crystal's gap from 1.36 to 1.38 eV, and can move both band edges.", "Another cut of this face gives 0.56 J/m²."]}, "run_times": {"this_property": ["The learned potential PET-OMat, first guess at the structure, which DFT may not use (26 atoms): 9 s on 4 vCPUs (AMD EPYC).", "The learned potential PET-OMat, screening and relaxations of candidate slabs, 4 runs: from 2.8 min (at most 128 atoms, 1 face) to 10 min (at most 200 atoms, 2 faces) on 16 vCPUs, summing to 29 min.", "r²SCAN relaxation in a fixed cell, 10 runs (cell with vacuum): from 26 s (52 atoms, 6 k-points, 7 steps) to 88 s (78 atoms, 6 k-points, 8 steps) on 16 vCPUs, summing to 9.1 min.", "r²SCAN single point, 18 runs: from 7 s (26 atoms, 3×3×3 k-mesh) to 76 s (78 atoms, 6 k-points, cell with vacuum) on 16 vCPUs, summing to 7.8 min.", "r²SCAN single point with band energies, 6 runs: from 8 s (26 atoms, 36 k-points, bands at 1 k-point) to 2.7 min (78 atoms, 20 k-points, bands at 20 k-points, cell with vacuum) on 16 vCPUs, summing to 6.7 min.", "r²SCAN single point with band energies (26 atoms, 18 k-points, bands at 1 k-point): 24 s on 4 vCPUs (Intel Xeon).", "HSE06 single point with band energies (26 atoms, 36 k-points, bands at 1 k-point): 57 s on 32 vCPUs (Intel Xeon).", "HSE06 single point, 4 runs (52 atoms, cell with vacuum): from 45 s (4 k-points) to 4.3 min (9 k-points) on 16 vCPUs, summing to 8.7 min.", "Together these used 17 vCPU-hours.", "These runs were for 5 cuts of its faces together."]}}